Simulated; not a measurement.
{"material": "amorphous Al₅₈Sr₂₈Si₁₄ oxynitride with 47% N", "family": "silicate glasses and oxynitrides", "design": {"base": "Al", "second": "Si", "second_percent": 14, "third": "Sr", "third_percent": 28, "fourth": null, "fourth_percent": 0, "nitrogen": 47}, "nominal_atomic_percent": {"Al": 26.88, "N": 25.22, "O": 28.44, "Si": 6.49, "Sr": 12.98}, "method": "One cell of this glass, which learned potentials quenched from the melt and DFT then relaxed. One cell's values scatter about the glass's. Springs kept the hot anions from pairing. So fast a quench leaves more disorder than a real glass has, and the composition may really crystallise or unmix. VASP then calculated the cells in r²SCAN+rVV10 at one k-point, without spin. A cell counts as relaxed if no force is over 0.15 eV/Å. A learned potential proposes how the ions follow a strain or a field, and directions in which it slides are pinned. That can leave one cell's modulus a fifth too high. The moduli are Voigt's averages, an upper bound. Neighbours are counted within 1.32 times the cation's usual distance to its three nearest anions, and their means are over the cations. The mean bond length averages each kind of bond's median. The formation energy is from the elements' crystals and molecules, whose runs had their own cutoff and k-meshes, with no correction. The electrons' responses are plain r²SCAN's. The spectrum is of independent electrons on a finer mesh, with the empty bands raised by HSE06's shift. Tauc's line is fitted where α is 30,000 to 200,000 per cm, and no gap is given where it ends well below the cells' lowest transitions. The index is at 633 nm, from ε∞ in a finite field, with that spectrum's dispersion.", "check_against_measurements": {"summary": "Against measurements on dense films and bulk glasses of oxides and oxynitrides, this method's mean error, and its root-mean-square error in a change, were: density 1% low and 5% (45 cases); Young's modulus 18% low and 21% (29 cases); index 1% high and 3% (34 cases); dielectric constant κ 3% low and 37% (76 cases); Tauc gap 13% low and 23% (31 cases, and 1 with no value). Over amorphous materials of all sorts, they were 1% high and 2% for 50 bond lengths, and 1% high and 13% for 53 coordination numbers. No formation energy or thermal conductivity was compared.", "properties": {"density": {"bar": "met", "least_change_taken_as_resolved": "12%"}, "Young's modulus": {"bar": "missed, with an error in a change of 21% (23% among films), against a bar of 11% and 64% for predicting no change", "least_change_taken_as_resolved": "26%"}, "refractive index": {"bar": "missed, with an error in a change of 4.1% among films, against a bar of 3.5% and 19% for predicting no change", "least_change_taken_as_resolved": "7%"}, "dielectric constant κ": {"bar": "missed, with an error in a change of 37% (45% among films), against a bar of 15% and 90% for predicting no change", "least_change_taken_as_resolved": "45%"}, "Tauc gap": {"bar": "missed, with an error in a change of 23%, against a bar of 9% and 39% for predicting no change", "least_change_taken_as_resolved": "26%"}, "mean bond length": {"bar": "missed, with an error in a change of 2.7% among films, against a bar of 2% and 22% for predicting no change", "least_change_taken_as_resolved": "4%"}, "mean coordination number": {"bar": "missed, with an error in a change of 13% (15% among films), against a bar of 10% and 69% for predicting no change", "least_change_taken_as_resolved": "17%"}}}, "atoms_in_the_cell": {"Al": 28, "N": 26, "O": 30, "Si": 7, "Sr": 13}, "density_g_per_cm3": 3.552, "youngs_modulus_gpa": 127.528, "mean_coordination": 4.75, "mean_bond_length_angstrom": 2.118, "formation_energy_ev_per_atom": -2.305, "static_dielectric_constant": 9.903, "refractive_index": 1.872, "tauc_gap_ev": 4.202, "bulk_modulus_gpa": 102.27, "shear_modulus_gpa": 49.346, "electronic_dielectric_constant": 3.402, "hse06_gap_between_levels_at_gamma_ev": 3.385, "failures": [], "structure_from_the_learned_potential": {"cubic_cell_side_angstrom": 11.121, "positions_angstrom": {"Al": [[0.576, 0.434, 1.838], [4.383, 2.953, 9.242], [0.72, 5.005, 5.485], [9.435, 8.088, 0.85], [9.549, 0.508, 4.151], [7.832, 2.244, 2.151], [4.272, 2.854, 0.735], [5.948, 1.038, 0.032], [6.4, 4.387, 0.19], [5.362, 10.094, 9.213], [1.358, 8.217, 0.835], [1.052, 2.63, 0.413], [3.889, 10.878, 1.473], [5.708, 6.661, 8.865], [2.577, 9.608, 3.399], [2.44, 7.427, 5.586], [6.072, 6.679, 5.873], [8.003, 10.496, 10.668], [10.702, 7.441, 6.32], [3.697, 8.245, 9.668], [3.464, 5.572, 7.459], [0.444, 7.945, 8.723], [10.693, 3.16, 3.284], [2.27, 1.682, 3.32], [10.678, 8.915, 3.408], [6.251, 0.887, 7.93], [6.797, 1.196, 5.011], [6.562, 7.576, 0.07]], "N": [[2.797, 2.918, 10.677], [0.008, 3.365, 5.071], [3.829, 6.629, 8.867], [5.804, 7.349, 1.689], [6.833, 6.848, 7.476], [0.599, 6.423, 9.693], [1.219, 8.475, 2.712], [0.501, 0.737, 11.11], [5.043, 0.74, 4.707], [9.552, 6.216, 0.506], [4.305, 9.477, 2.605], [7.904, 8.837, 0.205], [3.159, 8.271, 0.316], [10.937, 9.046, 0.278], [8.008, 3.714, 0.96], [2.558, 9.148, 5.129], [6.771, 0.265, 9.633], [5.678, 2.812, 10.52], [0.883, 2.333, 2.281], [6.544, 5.912, 10.332], [1.159, 6.3, 1.297], [2.285, 0.056, 2.415], [4.832, 1.37, 1.71], [1.558, 6.196, 4.407], [6.686, 2.432, 3.559], [10.886, 4.026, 0.089]], "O": [[10.429, 0.817, 5.637], [7.058, 1.805, 6.674], [6.611, 8.044, 4.833], [9.861, 4.589, 2.693], [4.924, 4.381, 1.34], [4.283, 4.078, 7.93], [7.984, 11.02, 4.619], [6.04, 10.311, 7.477], [4.55, 1.45, 8.27], [1.246, 7.661, 7.03], [1.79, 1.306, 4.986], [9.498, 10.887, 9.842], [9.273, 8.21, 2.64], [4.077, 6.568, 5.981], [5.582, 8.403, 9.831], [3.345, 6.868, 2.592], [6.517, 5.266, 4.939], [3.669, 9.684, 8.669], [1.085, 1.853, 7.35], [9.34, 1.952, 3.132], [7.574, 0.768, 0.981], [3.692, 2.764, 3.602], [10.353, 5.77, 6.131], [10.578, 10.7, 3.038], [10.389, 8.71, 5.153], [0.733, 9.78, 9.065], [1.997, 4.833, 6.742], [9.231, 3.867, 8.355], [9.993, 8.053, 7.835], [4.55, 10.921, 10.891]], "Si": [[0.095, 5.821, 0.056], [10.964, 10.404, 10.38], [9.47, 4.58, 1.079], [0.504, 1.941, 5.824], [4.268, 8.018, 1.741], [1.671, 6.805, 2.853], [5.107, 1.782, 3.368]], "Sr": [[0.467, 4.075, 8.511], [6.916, 9.544, 2.728], [4.523, 5.086, 3.621], [0.956, 10.217, 6.512], [8.791, 2.268, 9.93], [8.355, 4.006, 6.174], [3.253, 5.642, 11.097], [8.756, 6.148, 9.014], [2.498, 0.487, 9.418], [7.804, 6.312, 3.176], [8.01, 9.076, 6.67], [4.82, 9.602, 5.553], [3.668, 2.418, 6.194]]}}, "structure_relaxed_by_dft": {"cubic_cell_side_angstrom": 11.112, "positions_angstrom": {"Al": [[0.581, 0.43, 1.831], [4.364, 2.943, 9.226], [0.704, 5.012, 5.488], [9.421, 8.089, 0.857], [9.541, 0.505, 4.153], [7.823, 2.245, 2.162], [4.255, 2.849, 0.722], [5.938, 1.044, 0.039], [6.378, 4.383, 0.188], [5.361, 10.094, 9.225], [1.358, 8.208, 0.83], [1.042, 2.626, 0.408], [3.902, 10.87, 1.478], [5.706, 6.671, 8.86], [2.584, 9.6, 3.39], [2.44, 7.415, 5.58], [6.083, 6.683, 5.872], [7.99, 10.501, 10.686], [10.686, 7.447, 6.306], [3.696, 8.235, 9.652], [3.467, 5.563, 7.44], [0.448, 7.932, 8.708], [10.683, 3.163, 3.279], [2.267, 1.68, 3.306], [10.679, 8.919, 3.409], [6.248, 0.886, 7.932], [6.783, 1.192, 5.011], [6.561, 7.562, 0.076]], "N": [[2.782, 2.919, 10.642], [0.016, 3.364, 5.067], [3.829, 6.621, 8.848], [5.801, 7.314, 1.696], [6.834, 6.882, 7.478], [0.611, 6.422, 9.694], [1.224, 8.47, 2.709], [0.503, 0.737, 11.094], [5.03, 0.726, 4.694], [9.528, 6.215, 0.504], [4.308, 9.457, 2.595], [7.89, 8.832, 0.216], [3.155, 8.248, 0.309], [10.924, 9.041, 0.289], [7.985, 3.711, 0.962], [2.56, 9.142, 5.12], [6.766, 0.276, 9.639], [5.657, 2.81, 10.505], [0.883, 2.339, 2.27], [6.538, 5.906, 10.32], [1.145, 6.296, 1.301], [2.294, 0.058, 2.397], [4.84, 1.371, 1.698], [1.538, 6.201, 4.408], [6.671, 2.443, 3.567], [10.863, 4.028, 0.089]], "O": [[10.417, 0.82, 5.643], [7.053, 1.8, 6.672], [6.62, 8.046, 4.832], [9.844, 4.586, 2.692], [4.897, 4.377, 1.323], [4.261, 4.057, 7.904], [7.975, 11.015, 4.616], [6.052, 10.298, 7.495], [4.541, 1.436, 8.263], [1.241, 7.653, 7.02], [1.779, 1.287, 4.962], [9.483, 10.879, 9.846], [9.278, 8.204, 2.642], [4.082, 6.551, 5.964], [5.57, 8.394, 9.837], [3.337, 6.85, 2.593], [6.548, 5.276, 4.942], [3.671, 9.675, 8.653], [1.116, 1.848, 7.337], [9.334, 1.952, 3.137], [7.571, 0.771, 0.99], [3.687, 2.761, 3.592], [10.307, 5.785, 6.082], [10.581, 10.7, 3.038], [10.386, 8.733, 5.154], [0.73, 9.758, 9.065], [1.972, 4.856, 6.754], [9.257, 3.866, 8.329], [9.986, 8.046, 7.832], [4.549, 10.906, 10.88]], "Si": [[0.082, 5.822, 0.06], [10.95, 10.393, 10.38], [9.448, 4.576, 1.073], [0.509, 1.937, 5.814], [4.265, 7.996, 1.736], [1.664, 6.8, 2.855], [5.101, 1.783, 3.361]], "Sr": [[0.508, 4.04, 8.538], [6.899, 9.518, 2.766], [4.572, 5.08, 3.603], [0.978, 10.213, 6.51], [8.775, 2.273, 9.909], [8.358, 3.983, 6.145], [3.215, 5.63, 11.072], [8.75, 6.139, 8.99], [2.489, 0.479, 9.398], [7.84, 6.296, 3.186], [8.016, 9.089, 6.673], [4.816, 9.584, 5.594], [3.646, 2.387, 6.182]]}}, "run_times": ["melt and quench on the learned potential PET-MAD-S 1.6 (with VASP's single points, to correct its pressure), 6 runs (97 to 104 atoms): 5,603 to 7,976 s each on 4 vCPUs (AMD EPYC).", "r²SCAN+rVV10 relaxation in VASP, 6 runs (97 to 104 atoms): 249 to 495 s each on 16 vCPUs (AMD EPYC).", "r²SCAN response to a field in VASP, 4 runs (97 to 104 atoms): 796 to 2,337 s each on 16 vCPUs (AMD EPYC, Intel Xeon).", "r²SCAN+rVV10 force constants in VASP, 4 runs (97 to 104 atoms): 403 to 701 s each on 16 vCPUs (AMD EPYC, Intel Xeon).", "r²SCAN+rVV10 elastic constants in VASP, 6 runs (97 to 104 atoms): 475 to 977 s each on 16 vCPUs (AMD EPYC, Intel Xeon).", "HSE06 levels in VASP, 4 runs (97 to 104 atoms): 87 to 143 s each on 16 vCPUs (AMD EPYC).", "r²SCAN optical spectrum in VASP, 4 runs (97 to 104 atoms): 234 to 587 s each on 16 vCPUs (AMD EPYC, Intel Xeon)."]}